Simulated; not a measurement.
{"formula": "NiSn4", "space_group": "Ccce", "property": "Bader charges", "method": {"name": "r²SCAN, with Bader's analysis of the density", "program": "our DFT code", "known_error": "In our tests on over 100 crystals, our DFT code's and VASP's mean charges of an element differed by 0.01 e in the median, and by about 0.3 e at most, in perchlorates, where our DFT code's match a calculation with all the electrons."}, "notes": ["A Bader charge is not an oxidation state: in a salt it's usually smaller, and in an alloy it also counts how the atoms share the space.", "Our own script averages the atoms' charges, and gives any maximum of the density on a bond between two like atoms of a non-metal or metalloid to those atoms.", "Electrons between the atoms, as in an electride, count as an atom's unless the density has a maximum there.", "The values leave out spin–orbit coupling.", "The remaining notes are on the crystal's structure and ground state.", "r²SCAN puts grey tin, the reference for Sn, about 0.1 eV per atom too far below white tin, the metal (against the real difference in Mehl et al., arXiv:2010.07168). So a metal's formation energy can be about 0.1 eV too high for each Sn atom, as our fit to measured intermetallics also finds, with a wide scatter. That changes its energy above the hull only where elemental Sn is a competing phase."], "structure": {"origin_choice": 2, "cell": {"a": 6.247, "b": 11.709, "c": 6.242}, "sites": [["Ni", "4a", 0, 0.25, 0.25], ["Sn", "16i", 0.1863, 0.1251, 0.565]], "relaxed_in": "r²SCAN", "starting_structure": "a calculated one from the Open Quantum Materials Database"}, "values": {"mean_charges_e": {"Ni": -0.49, "Sn": 0.12}, "mean_basin_volumes_Å3": {"Ni": 15.1, "Sn": 24.8}}, "ground_state": {"method": "r²SCAN", "program": "our DFT code", "energy_above_hull_meV_per_atom": 83, "magnetic_order": "none"}, "run_times": {"this_property": ["Our DFT code, r²SCAN single point with Bader charges (10 atoms, 448 k-points): 48 s on 4 vCPUs (AMD EPYC)."]}}